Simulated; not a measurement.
{"formula": "Co0.25Zn0.75TiO3", "space_group": "R-3", "property": "random alloy", "of": {"alloy": "Co1-xZnxTiO3", "x": 0.75}, "method": {"name": "r²SCAN+U (U = 2.3 eV on Co and 1.4 eV on Ti) on a special quasirandom cell of 80 atoms, at 0 K and without the entropy of mixing; the gap is HSE06's without spin–orbit coupling, from that cell's highest filled level to its lowest empty one", "program": "The DFT code, and icet 4.0 for the arrangement", "known_error": "In our tests on 44 magnetic insulators of 3d metals, HSE06 missed the measured gap, mostly an edge of absorption, by 0.7 eV on average, and was usually too wide."}, "notes": ["The gap is that of one small arrangement, whose outermost levels may lie on a few atoms, so it can differ in a larger cell.", "In our tests two codes' mixing energies differed by up to 1.3 meV per atom, which here would be 0.03 eV in the interaction parameter.", "r²SCAN+U can choose the wrong magnetic order for an end member, or give one to a crystal that really has none.", "The cell holds only 4 Co atoms, so it is a rough stand-in for a random alloy.", "The distances are means over each shared site's 6 nearest atoms.", "The formation energy is relative to hcp Zn, Co's fitted energy, Ti's fitted energy and O₂'s fitted energy."], "structure": {"cell": {"a": 5.08, "c": 13.874}, "sites": [[{"Co": 0.25, "Zn": 0.75}, "6c", 0, 0, 0.14], ["Ti", "6c", 0, 0, 0.3539], ["O", "18f", 0.0173, 0.3708, 0.9209]], "relaxed_in": "r²SCAN+U", "starting_structure": "one between the relaxed CoTiO3 and ZnTiO3, both begun in the structure of CoTiO3, which is a measured one from the Crystallography Open Database"}, "values": {"band_gap_eV": 3.82, "mixing_energy_meV_per_atom": 0.6, "interaction_parameter_eV_per_shared_site": 0.016, "formation_energy_eV_per_atom": -2.625, "net_spin_moment_μB_per_atom": 0.0, "mean_sizes_of_spin_moments_in_atomic_spheres_μB": {"Co": 2.59}, "density_g_per_cm3": 5.13, "volume_Å3_per_atom": 10.34, "volume_above_vegards_law_percent": 0.0, "mean_nearest_neighbour_distances_Å": {"Co–O": 2.12, "Zn–O": 2.13}}, "ground_state": {"method": "r²SCAN+U", "program": "dft", "energy_above_hull_meV_per_atom": 9}, "notes_on_the_results": {"notes": ["Among measured and predicted phases the hull is of Zn2Ti3O8 (P4_332), Co2TiO4 (P4_322) and ZnO (P6_3mc), and lies 8 meV per atom below the end members in this structure, from which the mixing energy is taken.", "The cell's spins were started in the antiferromagnetic order that was found for CoTiO3, with its ions' orbitals filled as in the end members. No other start was tried, so a lower state may exist, and a real alloy's spins may be disordered. The mixing energy is taken from each end member's own lowest state, which for ZnTiO3 has no moments.", "The search for the arrangement kept half of the Zn atoms on the sites of each direction of spin, as a random alloy has them on average.", "The structure is the supercell's average, in CoTiO3's symmetry, and the atoms lie up to 0.04 Å from its sites. A learned potential took the relaxation's first steps, and DFT finished it."]}, "run_times": {"this_property": ["r²SCAN+U single point, 12 runs: from 6 s (10 atoms, 98 k-points, spin-polarised) to 9 s (20 atoms, 49 k-points, spin-polarised, light settings) on 4 vCPUs (AMD EPYC), summing to 85 s.", "r²SCAN+U single point, 8 runs (spin-polarised): from 7 s (10 atoms, 432 k-points) to 5.8 min (80 atoms, 48 k-points) on 16 vCPUs, summing to 6.9 min.", "r²SCAN+U search for the lowest filling of the orbitals, 2 runs (spin-polarised, light settings): 7 s (20 atoms, 16 k-points) and 20 s (10 atoms, 3×3×3 k-mesh) on 4 vCPUs (AMD EPYC).", "r²SCAN+U relaxation, 2 runs (spin-polarised): 7 s (10 atoms, 98 k-points, 6 steps) and 3.7 min (80 atoms, 3×3×3 k-mesh, 5 steps) on 16 vCPUs.", "r²SCAN+U single point with band energies, 5 runs (spin-polarised): from 10 s (20 atoms, 256 k-points, bands at 14 k-points) to 17 min (80 atoms, 48 k-points, bands at 36 k-points) on 16 vCPUs, summing to 30 min.", "The learned potential PET-MAD, first guess at the structure, which DFT may not use (10 atoms): 15 s on 4 vCPUs (AMD EPYC).", "r²SCAN+U single point, 2 runs (10 atoms): 9 s (98 k-points, spin-polarised) and 11 s (432 k-points) on 4 vCPUs (AMD EPYC).", "r²SCAN+U relaxation (10 atoms, 98 k-points, 6 steps): 11 s on 4 vCPUs (AMD EPYC).", "r²SCAN+U single point with band energies, 3 runs (10 atoms, 432 k-points): from 12 s (bands at 31 k-points) to 18 s (bands at 91 k-points) on 4 vCPUs (AMD EPYC), summing to 44 s.", "The learned potential PET-OMat, relaxations of the shaken end members, with the choice of their supercell (80 atoms): 47 s on 4 vCPUs (AMD EPYC).", "icet and the learned potential PET-OMat, search for a special quasirandom structure, and its relaxation to start DFT from, 2 runs (80 atoms): 40 s to 1.7 min each on 4 vCPUs (AMD EPYC).", "HSE06 single point with band energies (80 atoms, 8 k-points, bands at 2 k-points, spin-polarised): 16 min on 32 vCPUs (Intel Xeon).", "Together these used 20 vCPU-hours.", "Its runs, timed or not, include those on its pure end members."]}}